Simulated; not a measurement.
{"formula": "AuBS2", "space_group": "C2/c", "property": "electric field gradients and quadrupole couplings", "method": {"name": "r²SCAN+rVV10", "program": "dft", "known_error": "These runs use's own PAW data, which differ from the ground state's."}, "notes": ["The gradients are for atoms at rest. Vzz is the tensor's principal value of largest size. A coupling is the size of eQVzz/h, for the isotope's tabulated quadrupole moment Q (Stone, IAEA, INDC(NDS)-0833, 2021).", "Spin–orbit coupling is left out, which can move the gradients at and beside Au. In our tests it moved some heavy elements' by next to nothing, and Bi's in Bi₂Se₃ by over half.", "The remaining notes are on the crystal's structure and ground state.", "The gap in r²SCAN+rVV10 is typically 20 to 30% too narrow, by our tests."], "values": {"sites": {"Au": {"Vzz_1e21_V_per_m2": -43.7, "asymmetry": 0.07, "Vzz_axis": "towards a neighbouring S", "isotope": "197Au", "quadrupole_coupling_size_MHz": 578, "highest_NQR_line_MHz": 289}, "B": {"Vzz_1e21_V_per_m2": 0.198, "asymmetry": 0.5, "isotope": "11B", "quadrupole_coupling_size_MHz": 0.195, "highest_NQR_line_MHz": 0.101}, "S": {"Vzz_1e21_V_per_m2": -11.5, "asymmetry": 0.09, "isotope": "33S", "quadrupole_coupling_size_MHz": 19.4, "highest_NQR_line_MHz": 9.7}}}, "structure": {"cell": {"a": 7.129, "b": 9.767, "c": 5.203, "beta": 113.86}, "sites": [["Au", "4e", 0, 0.0742, 0.25], ["B", "4e", 0, 0.4957, 0.25], ["S", "8f", 0.1489, 0.3944, 0.5882]], "relaxed_in": "r²SCAN+rVV10", "starting_structure": "a calculated one from the Alexandria database"}, "ground_state": {"method": "r²SCAN+rVV10", "program": "dft", "energy_above_hull_meV_per_atom": 74, "magnetic_order": "none"}, "notes_on_the_results": {"notes": ["By Löwdin's projections in the DFT code, Au's d orbitals hold 9.70 electrons, and dxy + dx²−y² − (dxz + dyz)/2 − dz² is +0.23, with z along the axis of Vzz. These counts move charge from anions to cations, so they compare only between sites with like neighbours, and to about 0.03 electron. A positive imbalance makes Vzz more positive, but uneven p orbitals, which aren't counted, often outweigh it.", "The gradient at Au is less sure than the known error says. Those of linear gold(I) were 11 to 38% too small, and those of square-planar gold(III) up to 1.9 mm/s off, most of all where the measured one is near zero."]}, "run_times": {"this_property": ["r²SCAN+rVV10 single point with electric field gradients (8 atoms, 252 k-points): 12 s on 4 vCPUs (Intel Xeon).", "r²SCAN+rVV10 single point (8 atoms, 252 k-points): 19 s on 4 vCPUs (AMD EPYC).", "Together these used 2.1 vCPU-minutes."]}}